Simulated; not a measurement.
{"formula": "Ca5Ag4Ga", "space_group": "P4/mmm", "property": "optical response and colour of a metal", "method": {"name": "r²SCAN", "program": "dft", "known_error": "In our tests on 21 metals, its reflectance near 633 nm missed the measured one by 4 percentage points in the median, but by 19 to 28 in copper, TiN and AuAl₂, and in an earlier test by 38 in VN."}, "notes": ["The spectrum is that of independent particles, without local fields or spin–orbit coupling. The free electrons' damping isn't calculated, but taken as 0.1 eV. The transitions between bands are smeared by 0.1 eV, and their lifetimes, which would smooth peaks and dips, are left out.", "A reflectance is a flat surface's at normal incidence, and the colour is that of its mirror reflection in daylight. They and ε are means over polarisations. The film is free-standing and has that mean ε, and the sunlight is AM1.5G. The sphere is far smaller than the wavelength, and a value for a range is a mean over photon energy.", "r²SCAN puts the filled d bands of Ag too high, so any transitions from them begin too low, in a true metal by some tenths of an eV.", "The lowest plasmon is taken as the first energy at which ε₁ rises through zero with an ε₂ under 2, or under 5 if that zero is sharp. The strongest peak of energy loss can lie far higher. Over 8 eV ε₁ often grazes zero, so the plasmon can be many eV wide, and another zero could have counted. Its energy hasn't been tested against measurement."], "structure": {"cell": {"a": 3.642, "c": 18.756}, "sites": [["Ca", "1a", 0, 0, 0], ["Ca", "2g", 0, 0, 0.2], ["Ca", "2g", 0, 0, 0.4021], ["Ag", "2h", 0.5, 0.5, 0.0993], ["Ag", "2h", 0.5, 0.5, 0.3008], ["Ga", "1d", 0.5, 0.5, 0.5]], "relaxed_in": "r²SCAN", "starting_structure": "a calculated one from the Alexandria database"}, "values": {"unscreened_plasma_energy_of_free_electrons_eV": 5.47, "least_unscreened_plasma_energy_over_polarisations_eV": 4.59, "polarisation_of_plasmon_and_onset": "across c", "lowest_plasmon_eV": 10.42, "interband_onset_eV": null, "reflectance_percent": {"450 nm": 50, "550 nm": 58, "633 nm": 67, "650 nm": 68}, "permittivity_at_633_nm": {"ε1": -8.6, "ε2": 7.6}, "interband_ε2": {"0.5 eV": 58, "0.75 eV": 25, "1 eV": 9.4, "1.25 eV": 6.2, "1.5 eV": 7.6, "2 eV": 6.8, "3 eV": 5.0, "5 eV": 3.4}, "plasmonic_quality_−ε1/ε2_at_633_nm": 1.1, "colour_CIELAB": {"L*": 82, "a*": 3, "b*": 9, "C*": 9}, "sunlight_absorbed_by_an_opaque_piece_percent": 29, "daylight_through_a_10_nm_film_percent": 50, "width_of_hyperbolic_range_eV": 0.0, "absorption_of_a_small_sphere_in_water_um2_per_um3": {"400 to 700 nm": 41, "700 to 1350 nm": 6.0}, "mean_interband_ε2_from_800_to_2500_nm": 18}, "ground_state": {"method": "r²SCAN", "program": "dft", "energy_above_hull_meV_per_atom": 34, "magnetic_order": "none"}, "notes_on_the_results": {"notes": ["The free electrons' plasma energy is 5.47 eV (5.9 across c and 4.6 along c). The plasmon is given for light polarised across c, where the crystal conducts best. That polarisation's ε₁ first rises through zero at 4.08 eV, but with an ε₂ of 2.8 that is too damped to count as a plasmon. With such a loss a zero counts only if its width is under a fifth of its energy, and this one's width is 1.28 eV. The lowest zero that is sharp, or has little loss, is the plasmon at 10.42 eV.", "Up to 8 eV, the mean ε₂ of the transitions between bands has local peaks of 9.0 at 1.7 eV and 4.1 at 4.6 eV. For light polarised across c, the ε₂ of the transitions between bands is already over 1 at 0.3 eV, the lowest energy that is looked at, so no onset is given. A clear window, in which it stays under 1 just above the plasmon, is looked for only where the plasmon lies under 5 eV.", "At 633 nm, depending on the polarisation, it reflects 70% across c and 62% along c, a contrast of 7 points by the unrounded values.", "Between 0.5 and 5 eV, a small sphere of it in water absorbs with its most prominent peak at 3.61 eV, where its cross-section for each volume is 98 μm² per μm³ and ε is −2.3 + 3.5i for the polarisation that absorbs most. The sphere's plasmon needs ε₁ near −3.5 and a small ε₂.", "From 4.69 eV to 5.29 eV, ε₁ is negative for one polarisation and positive for another, and that is the widest of several such stretches. But to count as hyperbolic it has to be larger in size than ε₂ in both, and no such range is 0.05 eV wide. Within that stretch it comes nearest at 5.12 eV, where ε is −0.76 + 3.2i across c and 0.68 + 3.6i along c."]}, "run_times": {"this_property": ["r²SCAN single point with independent-particle optics (10 atoms, 288 k-points, 168 bands, k·p interpolation between the k-points): 1.9 min on 4 vCPUs (AMD EPYC)."]}}